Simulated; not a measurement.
{"formula": "Cs2Tb6N2Te7", "space_group": "C2/m", "property": "electronic permittivity and Born charges", "method": {"name": "HSE06 perturbation theory, with the ions held, on the structure from r²SCAN+rVV10", "program": "our DFT code", "known_error": "In our tests of HSE06 on 19 crystals without moments, the electronic permittivity was typically 2% from the measured one, and at worst 35% too low, but no tested crystal had 4f in the core."}, "notes": ["The structure's stability wasn't tested in HSE06.", "The values leave out spin–orbit coupling.", "The remaining notes are on the crystal's structure and ground state.", "Tb is calculated as trivalent, with its 4f electrons held in the core, so their moment and levels are left out. Its PAW file is pslibrary's, regenerated with an added f projector that was set by agreement with VASP.", "Without spin–orbit coupling, a narrow gap in r²SCAN+rVV10 of a compound of Sb, Te, Hg or Tl can be too wide as well as too narrow.", "With spin–orbit coupling a gap in r²SCAN+rVV10 is usually too narrow, so it needn't be nearer the real one than the gap without.", "The ground state's values with spin–orbit coupling are our DFT code's without it, plus the changes that VASP finds in r²SCAN, since our DFT code can't add it with our PAW files that hold 4f electrons in the core."], "caution": "Some of these results are doubtful; see the notes after them.", "structure": {"cell": {"a": 23.922, "b": 4.199, "c": 11.375, "beta": 103.63}, "sites": [["Cs", "4i", 0.0658, 0, 0.6979], ["Tb", "4i", 0.1649, 0, 0.3902], ["Tb", "4i", 0.2155, 0, 0.1298], ["Tb", "4i", 0.4094, 0, 0.863], ["N", "4i", 0.1373, 0, 0.1945], ["Te", "2a", 0, 0, 0], ["Te", "4i", 0.2402, 0, 0.6621], ["Te", "4i", 0.3362, 0, 0.0585], ["Te", "4i", 0.4245, 0, 0.5944]], "relaxed_in": "r²SCAN+rVV10", "starting_structure": "a calculated one from the Materials Project"}, "values": {"electronic_permittivity": null, "refractive_index": null, "principal_refractive_indices": null, "birefringence": null, "reflectance_below_the_gap": null, "electronic_polarisability_Å3_per_formula_unit": null, "electronic_permittivity_tensor": null, "born_charges_e": null}, "ground_state": {"method": "r²SCAN+rVV10", "program": "our DFT code", "energy_above_hull_meV_per_atom": 0, "magnetic_order_without_4f_moments": "none"}, "notes_on_the_results": {"notes": ["The numbers that follow are only as calculated, and are too unsure to count as results. The response to a field didn't converge with the k-points of our usual mesh, and no finer one was run.", "Electronic permittivity ε∞, with the ions held: 6.66 along b, and from 5.61 to 5.96 in the plane of a and c, with a mean of 6.08. Well below the gap and above the vibrations, the mean gives a refractive index of 2.465, and the birefringence is 0.211.", "Born charges in e, as means over directions, with their range over an element's sites: Cs +1.47, Tb +3.38 to +3.80, N −3.94, Te −2.56 to −2.19.", "Where the gap without exact exchange is narrow or closed, as it is here, HSE06's electronic permittivity can be far off.", "The remaining notes are on the crystal's structure and ground state.", "The ground state's band edges weren't searched for again with spin–orbit coupling, so its gap with that may be too wide."]}, "run_times": {"this_property": ["Our DFT code, HSE06 single point (17 atoms, 20 k-points): 4.3 min on 16 vCPUs (AMD EPYC).", "Our DFT code, HSE06 DFPT permittivity and Born charges with their ground state (17 atoms, 20 k-points): 43 min on 32 vCPUs (Intel Xeon).", "Our DFT code, r²SCAN DFPT permittivity and Born charges with their ground state (17 atoms, 20 k-points): 8.3 min on 16 vCPUs (Intel Xeon).", "Our DFT code, r²SCAN DFPT permittivity and Born charges with their ground state (17 atoms, 60 k-points, 648-point k-mesh for the field's response in a reduced basis): 27 min on 32 vCPUs (Intel Xeon).", "Together these used 41 vCPU-hours."]}}